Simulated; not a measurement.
{"formula": "MgAu14Ge", "space_group": "Amm2", "property": "Bader charges", "method": {"name": "r²SCAN, with Bader's analysis of the density", "program": "our DFT code", "known_error": "In our tests on over 100 crystals, our DFT code's and VASP's mean charges of an element differed by 0.01 e in the median, and by about 0.3 e at most, in perchlorates, where our DFT code's match a calculation with all the electrons."}, "notes": ["Sites are numbered by element in the order of the structure's list, and are given only where an element's atoms differ by 0.05 e or more.", "A Bader charge is not an oxidation state: in a salt it's usually smaller, and in an alloy it also counts how the atoms share the space.", "Our own script averages the atoms' charges, and gives any maximum of the density on a bond between two like atoms of a non-metal or metalloid to those atoms.", "Electrons between the atoms, as in an electride, count as an atom's unless the density has a maximum there.", "The values leave out spin–orbit coupling."], "structure": {"cell": {"a": 9.518, "b": 5.863, "c": 10.05}, "sites": [["Mg", "2a", 0, 0, 0], ["Au", "2b", 0.5, 0, 0.005], ["Au", "2b", 0.5, 0, 0.5052], ["Au", "4c", 0.2462, 0, 0.1703], ["Au", "4c", 0.2536, 0, 0.674], ["Au", "4d", 0, 0.2465, 0.746], ["Au", "4e", 0.5, 0.2472, 0.2566], ["Au", "8f", 0.2429, 0.2506, 0.4238], ["Ge", "2a", 0, 0, 0.4923]], "relaxed_in": "r²SCAN", "starting_structure": "a calculated one from the Alexandria database"}, "values": {"mean_charges_e": {"Mg": 1.65, "Au": -0.13, "Ge": 0.24}, "charges_of_unlike_sites_e": {"Au1": -0.01, "Au2": -0.02, "Au3": -0.13, "Au4": -0.02, "Au5": -0.34, "Au6": -0.03, "Au7": -0.21}, "mean_basin_volumes_Å3": {"Mg": 5.6, "Au": 18.5, "Ge": 16.5}}, "ground_state": {"method": "r²SCAN", "program": "our DFT code", "energy_above_hull_meV_per_atom": 57, "magnetic_order": "none"}, "run_times": {"this_property": ["Our DFT code, r²SCAN single point with Bader charges (16 atoms, 864 k-points): 2.2 min on 16 vCPUs (Intel Xeon)."]}}